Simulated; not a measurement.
{"material": "amorphous Be₀.₅Hf₀.₅O₀.₉₁N₀.₃₉ on Si", "family": "amorphous insulators on silicon, germanium and other cubic channels", "design": {"channel": "Si", "host": "Hf", "guest": "Be", "share": 0.5, "nitrogen": 0.3}, "what": "one periodic stack of amorphous Be₀.₅Hf₀.₅O₀.₉₁N₀.₃₉ and Si(001), with two interfaces", "formula": "Be30Hf30N28O64Si88", "method": "A stack is periodic, with two abrupt interfaces on Si(001), and has no native oxide, interlayer, hydrogen or fixed charge. The insulator has just enough extra anions to take the electrons of the faces' cut bonds. The insulator was melted and quenched between the faces by the learned potential PET-MAD, with every mass set to 25 u, under restraints that keep the channel whole, its back bonds free of anions, the anions apart and the film unpolarised. Then r²SCAN relaxed it for up to about eight steps at one k-point, with the channel's inner planes held, and lined up the two sides by the potentials at their atoms. The insulator's edges are medians over 6 cells of the glass alone, which PET-MAD quenched and r²SCAN relaxed. They are from PBE0 with 1/ε∞ of exact exchange, in one snapshot of PET-MAD's zero-point and 300 K vibrations. The channel's edges are HSE06's at r²SCAN's lattice, with the valence edge raised as spin–orbit coupling raises r²SCAN's. The code is our DFT code, but for the channel's lattice and spin–orbit shift and the glass's ε∞, which are VASP's.", "check_against_measurements": {"summary": "This method failed its check, against internal photoemission from one group on 12 channels and photoemission from seven groups on silicon. Between channels, a change in the insulator's conduction edge over the channel's valence edge was 0.68 eV off (root mean square), where 0.5 was allowed and predicting no change gives 0.70. A change of insulator was 0.69 eV off for electrons, against 0.64, and 0.87 for holes, against 0.92. Without silica, both were about twice as far off as predicting no change. Against internal photoemission, the conduction edges of insulators other than silica lay 0.5 eV too low on silicon, on average, and 0.5 eV too high on germanium. Barriers for holes were 0.7 eV too high on average, and Al₂O₃'s and HfO₂'s on silicon 0.9 to 2.3 eV too high. Nine of the alloy channels weren't compared, SiGe among them. The channel's gap, which the barrier for electrons subtracts, is unchecked, as are the density, the permittivity and the bonds.", "properties": {}}, "caveats": ["The potential feels no long-range field, and it sets where the ions near the interface end up, and so the interface's dipole. Melting eight pairs again in r²SCAN moved their mean barriers by up to 0.7 eV, and the standard errors leave that out.", "A stack has a gap if r²SCAN gives it over 0.3 eV at its one k-point. The others are averaged in, and the mean is unsound if they are the majority.", "By our own rule, a cell is partly crystallised if its cations' strongest Bragg peak is over half a perfect crystal's. Glassy ones have 0.15 to 0.4 of it, and some lie between.", "The hybrid's gaps of these glasses can miss those of real films by about 2 eV either way. Silica's is 9.9 eV against a measured 8.9 (Afanas'ev and Stesmans, 2000)."], "against_photoemission": "This very pair wasn't compared. In the check's Al₂Hf₂O₇ on Si, the insulator's conduction edge over the channel's valence edge is 0.76 eV below one group's measured value, and the barrier for holes is 1.77 eV above one group's measured value. In the check's HfO₂ on Si, the insulator's conduction edge over the channel's valence edge is 0.65 eV below the median of 3 series of measurements (whose values span 0.1 eV), and the barrier for holes is 1.12 eV above the median of 6 series of measurements (whose values span 0.6 eV). In the check's Hf₀.₇Si₀.₃O₂ on Si, the insulator's conduction edge over the channel's valence edge is 0.37 eV below the median of 2 series of measurements (whose values span 0.5 eV), and the barrier for holes is 1.20 eV above the median of 2 series of measurements (whose values span 0.6 eV). In the check's Hf₀.₉Si₀.₁O₂ on Si, the insulator's conduction edge over the channel's valence edge is 0.25 eV below one group's measured value, and the barrier for holes is 0.63 eV above one group's measured value. Nitrogen moves the valence edge, and this design may miss by another amount.", "this_stack": {"electron_barrier_ev": 1.612, "hole_barrier_ev": 2.055, "r2scan_gap_at_one_k_point_ev": 0.604}, "mean_of_all_stacks": {"electron_barrier_ev": 1.34, "hole_barrier_ev": 2.327, "percent_with_a_gap": 80.0}, "partly_crystallised": false, "strongest_bragg_peak_of_the_cations": 0.177, "mean_atom_of_the_channel_faces": {"bonds_to_insulator_anions": 1.938, "bonds_to_insulator_cations": 0.125, "bonds_along_the_face": 0.0, "share_with_under_four_bonds": 0.062}, "largest_force_left_ev_angstrom": 0.052, "quench_ps": 14.1, "structure_from_learned_potential": {"lattice_angstrom": [[10.88, 0.0, 0.0], [0.0, 10.88, 0.0], [0.0, 0.0, 29.981]], "sites_fractional": [["Si", 0.9928, 0.9935, 0.4564], ["Si", 0.2695, 0.2869, 0.4617], ["Si", 0.0172, 0.5284, 0.4532], ["Si", 0.2298, 0.7241, 0.4501], ["Si", 0.5199, 0.0261, 0.4551], ["Si", 0.7442, 0.214, 0.4467], ["Si", 0.4902, 0.4795, 0.4522], ["Si", 0.7694, 0.8007, 0.4601], ["Si", 0.1283, 0.3814, 0.4105], ["Si", 0.3677, 0.1332, 0.4143], ["Si", 0.1247, 0.8758, 0.41], ["Si", 0.3768, 0.6196, 0.4075], ["Si", 0.6318, 0.3713, 0.4075], ["Si", 0.8866, 0.116, 0.4031], ["Si", 0.6227, 0.8803, 0.4099], ["Si", 0.8689, 0.6399, 0.4129], ["Si", 0.0052, 0.2552, 0.363], ["Si", 0.2509, 0.0031, 0.3657], ["Si", 0.9983, 0.7527, 0.3641], ["Si", 0.2507, 0.4991, 0.362], ["Si", 0.4975, 0.2476, 0.3643], ["Si", 0.7494, 0.9972, 0.3617], ["Si", 0.5011, 0.7508, 0.3642], ["Si", 0.7531, 0.5058, 0.3646], ["Si", 0.125, 0.125, 0.3175], ["Si", 0.375, 0.375, 0.3175], ["Si", 0.125, 0.625, 0.3175], ["Si", 0.375, 0.875, 0.3175], ["Si", 0.625, 0.125, 0.3175], ["Si", 0.875, 0.375, 0.3175], ["Si", 0.625, 0.625, 0.3175], ["Si", 0.875, 0.875, 0.3175], ["Si", 0.0, 0.0, 0.2722], ["Si", 0.25, 0.25, 0.2722], ["Si", 0.0, 0.5, 0.2722], ["Si", 0.25, 0.75, 0.2722], ["Si", 0.5, 0.0, 0.2722], ["Si", 0.75, 0.25, 0.2722], ["Si", 0.5, 0.5, 0.2722], ["Si", 0.75, 0.75, 0.2722], ["Si", 0.125, 0.375, 0.2268], ["Si", 0.375, 0.125, 0.2268], ["Si", 0.125, 0.875, 0.2268], ["Si", 0.375, 0.625, 0.2268], ["Si", 0.625, 0.375, 0.2268], ["Si", 0.875, 0.125, 0.2268], ["Si", 0.625, 0.875, 0.2268], ["Si", 0.875, 0.625, 0.2268], ["Si", 0.0, 0.25, 0.1814], ["Si", 0.25, 0.0, 0.1814], ["Si", 0.0, 0.75, 0.1814], ["Si", 0.25, 0.5, 0.1814], ["Si", 0.5, 0.25, 0.1814], ["Si", 0.75, 0.0, 0.1814], ["Si", 0.5, 0.75, 0.1814], ["Si", 0.75, 0.5, 0.1814], ["Si", 0.125, 0.125, 0.1361], ["Si", 0.375, 0.375, 0.1361], ["Si", 0.125, 0.625, 0.1361], ["Si", 0.375, 0.875, 0.1361], ["Si", 0.625, 0.125, 0.1361], ["Si", 0.875, 0.375, 0.1361], ["Si", 0.625, 0.625, 0.1361], ["Si", 0.875, 0.875, 0.1361], ["Si", 0.998, 0.0021, 0.0883], ["Si", 0.2429, 0.2549, 0.0879], ["Si", 0.0066, 0.4995, 0.0891], ["Si", 0.2522, 0.7481, 0.089], ["Si", 0.5056, 0.9952, 0.0883], ["Si", 0.7512, 0.2423, 0.0906], ["Si", 0.5006, 0.4988, 0.0946], ["Si", 0.7556, 0.7469, 0.0886], ["Si", 0.1188, 0.3812, 0.037], ["Si", 0.3852, 0.1362, 0.0459], ["Si", 0.1241, 0.8731, 0.0423], ["Si", 0.3835, 0.6168, 0.0471], ["Si", 0.6234, 0.3748, 0.0513], ["Si", 0.8668, 0.1191, 0.04], ["Si", 0.6293, 0.863, 0.0403], ["Si", 0.8902, 0.6255, 0.0419], ["Si", 0.9458, 0.2829, 0.9958], ["Si", 0.2503, 0.0146, 0.0075], ["Si", 0.9916, 0.7696, 0.9898], ["Si", 0.2775, 0.4965, 0.9948], ["Si", 0.4828, 0.2902, 0.0001], ["Si", 0.761, 0.9719, 0.9907], ["Si", 0.5415, 0.6914, 0.9998], ["Si", 0.7535, 0.4893, 0.0059], ["O", 0.3189, 0.1402, 0.7703], ["Be", 0.7048, 0.454, 0.8764], ["Hf", 0.4551, 0.8016, 0.8033], ["N", 0.2642, 0.5662, 0.7419], ["O", 0.7478, 0.0678, 0.8403], ["N", 0.6615, 0.4883, 0.7504], ["Hf", 0.6365, 0.9303, 0.8835], ["Be", 0.629, 0.6736, 0.8904], ["O", 0.0167, 0.6024, 0.7796], ["O", 0.1639, 0.2832, 0.6984], ["O", 0.5182, 0.7018, 0.5629], ["O", 0.3244, 0.3196, 0.6085], ["O", 0.0192, 0.9851, 0.8874], ["Hf", 0.949, 0.7817, 0.7615], ["Hf", 0.8524, 0.5102, 0.7891], ["Be", 0.7778, 0.2175, 0.8457], ["Be", 0.1171, 0.167, 0.6764], ["Hf", 0.3148, 0.9677, 0.6331], ["Hf", 0.9212, 0.3522, 0.8969], ["O", 0.3386, 0.5237, 0.6516], ["O", 0.0966, 0.0898, 0.7941], ["N", 0.8236, 0.3732, 0.9709], ["O", 0.6517, 0.6201, 0.6542], ["O", 0.4388, 0.0834, 0.6659], ["Hf", 0.4592, 0.4524, 0.742], ["Be", 0.863, 0.7796, 0.9269], ["O", 0.095, 0.5181, 0.6725], ["Hf", 0.4676, 0.1458, 0.7315], ["Hf", 0.5544, 0.2104, 0.6345], ["N", 0.6386, 0.8484, 0.6932], ["O", 0.0181, 0.8459, 0.8213], ["O", 0.1186, 0.8437, 0.7345], ["O", 0.2289, 0.5957, 0.9562], ["O", 0.9276, 0.7613, 0.5554], ["Hf", 0.7243, 0.4753, 0.6154], ["O", 0.7073, 0.0668, 0.5548], ["O", 0.7106, 0.3395, 0.5609], ["Be", 0.7077, 0.2911, 0.9414], ["O", 0.9912, 0.1745, 0.6474], ["Hf", 0.9415, 0.0269, 0.8232], ["O", 0.9089, 0.5991, 0.6235], ["Hf", 0.8979, 0.9874, 0.5437], ["Hf", 0.0071, 0.2774, 0.5197], ["N", 0.1641, 0.0212, 0.6708], ["Hf", 0.1256, 0.8233, 0.8771], ["Hf", 0.1858, 0.4439, 0.6166], ["O", 0.3856, 0.384, 0.4714], ["N", 0.1973, 0.2501, 0.51], ["Hf", 0.7593, 0.0027, 0.7076], ["O", 0.2747, 0.8637, 0.8164], ["O", 0.3118, 0.7809, 0.49], ["O", 0.9931, 0.955, 0.599], ["Hf", 0.2369, 0.5454, 0.8097], ["O", 0.2657, 0.8332, 0.5841], ["O", 0.8327, 0.339, 0.6383], ["Hf", 0.5782, 0.7884, 0.631], ["Hf", 0.1112, 0.4237, 0.7318], ["N", 0.2395, 0.0338, 0.9533], ["Hf", 0.4774, 0.3751, 0.9083], ["Be", 0.016, 0.0312, 0.6433], ["Hf", 0.7502, 0.44, 0.5078], ["O", 0.2924, 0.8305, 0.9063], ["Be", 0.6164, 0.642, 0.5294], ["O", 0.9047, 0.1823, 0.5674], ["N", 0.7435, 0.8528, 0.5992], ["Be", 0.3996, 0.1135, 0.8763], ["Be", 0.4212, 0.4015, 0.6457], ["O", 0.259, 0.0823, 0.8645], ["N", 0.4607, 0.3145, 0.6945], ["O", 0.8358, 0.1808, 0.7153], ["O", 0.743, 0.7673, 0.9007], ["O", 0.4983, 0.9394, 0.5913], ["O", 0.9336, 0.2075, 0.8549], ["O", 0.0325, 0.369, 0.5834], ["N", 0.8211, 0.2567, 0.4933], ["O", 0.559, 0.3986, 0.6245], ["Be", 0.9951, 0.6207, 0.667], ["O", 0.1271, 0.3849, 0.8005], ["Be", 0.5482, 0.0498, 0.5531], ["O", 0.9984, 0.2247, 0.9478], ["O", 0.6269, 0.1297, 0.463], ["N", 0.7003, 0.0189, 0.9426], ["O", 0.7903, 0.6854, 0.7782], ["O", 0.5804, 0.5341, 0.4931], ["Be", 0.3484, 0.9566, 0.9217], ["O", 0.6548, 0.5942, 0.9861], ["O", 0.5099, 0.7047, 0.7471], ["O", 0.9301, 0.3978, 0.7401], ["Be", 0.9441, 0.2711, 0.6105], ["N", 0.9527, 0.4688, 0.502], ["O", 0.4885, 0.1717, 0.5736], ["N", 0.4782, 0.0193, 0.9063], ["N", 0.8715, 0.9089, 0.4785], ["O", 0.2629, 0.084, 0.5734], ["O", 0.3853, 0.6432, 0.8285], ["Hf", 0.2638, 0.6682, 0.6834], ["N", 0.3595, 0.3997, 0.7967], ["Be", 0.8331, 0.2084, 0.6643], ["O", 0.5464, 0.2836, 0.7756], ["N", 0.4267, 0.2492, 0.8597], ["Hf", 0.6852, 0.6681, 0.721], ["Be", 0.1815, 0.1083, 0.5306], ["Hf", 0.1245, 0.1201, 0.911], ["Be", 0.667, 0.352, 0.7712], ["Be", 0.1722, 0.7331, 0.6], ["O", 0.7846, 0.3017, 0.7941], ["O", 0.6018, 0.9089, 0.8144], ["Be", 0.7661, 0.2089, 0.5462], ["N", 0.7301, 0.3088, 0.8887], ["O", 0.17, 0.647, 0.8694], ["N", 0.0444, 0.0613, 0.5067], ["N", 0.5687, 0.2446, 0.9549], ["O", 0.3153, 0.4724, 0.8891], ["Hf", 0.9094, 0.8036, 0.6302], ["O", 0.4084, 0.9257, 0.7466], ["Be", 0.8593, 0.2769, 0.7493], ["O", 0.8911, 0.6983, 0.6978], ["N", 0.3937, 0.8028, 0.6659], ["N", 0.1074, 0.7552, 0.6508], ["Hf", 0.9806, 0.583, 0.5597], ["Be", 0.5735, 0.0989, 0.9394], ["Hf", 0.3751, 0.6583, 0.8993], ["O", 0.6281, 0.0687, 0.7499], ["Be", 0.7114, 0.0066, 0.6045], ["N", 0.751, 0.579, 0.5562], ["Hf", 0.2456, 0.2463, 0.8223], ["N", 0.3828, 0.3917, 0.9735], ["N", 0.7106, 0.1074, 0.6459], ["O", 0.6995, 0.7573, 0.507], ["N", 0.014, 0.7356, 0.933], ["Be", 0.7775, 0.7424, 0.5543], ["O", 0.8666, 0.8596, 0.9754], ["O", 0.1233, 0.6291, 0.4701], ["Be", 0.3457, 0.2046, 0.5769], ["O", 0.16, 0.2873, 0.8836], ["Be", 0.4672, 0.3162, 0.8163], ["O", 0.8394, 0.4945, 0.8557], ["Be", 0.1039, 0.6072, 0.9236], ["Be", 0.6963, 0.0014, 0.7932], ["Hf", 0.225, 0.9706, 0.7673], ["O", 0.5263, 0.7688, 0.8721], ["Be", 0.1859, 0.4171, 0.9009], ["O", 0.4887, 0.983, 0.5077], ["Be", 0.098, 0.886, 0.6843], ["Hf", 0.4067, 0.8322, 0.542], ["N", 0.842, 0.9473, 0.7695], ["N", 0.5817, 0.5286, 0.8908], ["Be", 0.4821, 0.8352, 0.7116], ["N", 0.1568, 0.5946, 0.5795], ["O", 0.9311, 0.9377, 0.6778], ["O", 0.0595, 0.4735, 0.9146], ["O", 0.4713, 0.7129, 0.9536]]}, "structure_after_r2scan": {"lattice_angstrom": [[10.88, 0.0, 0.0], [0.0, 10.88, 0.0], [0.0, 0.0, 29.981]], "sites_fractional": [["Si", 0.9894, 0.9919, 0.4572], ["Si", 0.2665, 0.2864, 0.4612], ["Si", 0.0156, 0.528, 0.4542], ["Si", 0.2283, 0.7228, 0.4502], ["Si", 0.5181, 0.0262, 0.4551], ["Si", 0.7406, 0.2148, 0.4471], ["Si", 0.4871, 0.4772, 0.4523], ["Si", 0.7677, 0.7983, 0.4602], ["Si", 0.1258, 0.3818, 0.4105], ["Si", 0.366, 0.1327, 0.4143], ["Si", 0.1235, 0.8757, 0.4106], ["Si", 0.3758, 0.6189, 0.4078], ["Si", 0.6293, 0.3717, 0.4076], ["Si", 0.8844, 0.1163, 0.4039], ["Si", 0.6216, 0.8794, 0.4103], ["Si", 0.8688, 0.6399, 0.4133], ["Si", 0.0037, 0.254, 0.3631], ["Si", 0.2501, 0.0022, 0.3654], ["Si", 0.9985, 0.7525, 0.3638], ["Si", 0.2499, 0.4987, 0.362], ["Si", 0.4967, 0.2463, 0.3641], ["Si", 0.7487, 0.9965, 0.3617], ["Si", 0.5003, 0.7501, 0.3641], ["Si", 0.7527, 0.5056, 0.3647], ["Si", 0.125, 0.125, 0.3175], ["Si", 0.375, 0.375, 0.3175], ["Si", 0.125, 0.625, 0.3175], ["Si", 0.375, 0.875, 0.3175], ["Si", 0.625, 0.125, 0.3175], ["Si", 0.875, 0.375, 0.3175], ["Si", 0.625, 0.625, 0.3175], ["Si", 0.875, 0.875, 0.3175], ["Si", 0.0, 0.0, 0.2722], ["Si", 0.25, 0.25, 0.2722], ["Si", 0.0, 0.5, 0.2722], ["Si", 0.25, 0.75, 0.2722], ["Si", 0.5, 0.0, 0.2722], ["Si", 0.75, 0.25, 0.2722], ["Si", 0.5, 0.5, 0.2722], ["Si", 0.75, 0.75, 0.2722], ["Si", 0.125, 0.375, 0.2268], ["Si", 0.375, 0.125, 0.2268], ["Si", 0.125, 0.875, 0.2268], ["Si", 0.375, 0.625, 0.2268], ["Si", 0.625, 0.375, 0.2268], ["Si", 0.875, 0.125, 0.2268], ["Si", 0.625, 0.875, 0.2268], ["Si", 0.875, 0.625, 0.2268], ["Si", 0.0, 0.25, 0.1814], ["Si", 0.25, 0.0, 0.1814], ["Si", 0.0, 0.75, 0.1814], ["Si", 0.25, 0.5, 0.1814], ["Si", 0.5, 0.25, 0.1814], ["Si", 0.75, 0.0, 0.1814], ["Si", 0.5, 0.75, 0.1814], ["Si", 0.75, 0.5, 0.1814], ["Si", 0.125, 0.125, 0.1361], ["Si", 0.375, 0.375, 0.1361], ["Si", 0.125, 0.625, 0.1361], ["Si", 0.375, 0.875, 0.1361], ["Si", 0.625, 0.125, 0.1361], ["Si", 0.875, 0.375, 0.1361], ["Si", 0.625, 0.625, 0.1361], ["Si", 0.875, 0.875, 0.1361], ["Si", 0.9972, 0.003, 0.0886], ["Si", 0.2417, 0.2555, 0.0881], ["Si", 0.0054, 0.5004, 0.0893], ["Si", 0.2523, 0.7486, 0.0894], ["Si", 0.5048, 0.995, 0.0886], ["Si", 0.7509, 0.2424, 0.0909], ["Si", 0.4996, 0.4997, 0.0948], ["Si", 0.7542, 0.7479, 0.089], ["Si", 0.1177, 0.3825, 0.0369], ["Si", 0.3857, 0.1377, 0.0462], ["Si", 0.1219, 0.8721, 0.0427], ["Si", 0.3812, 0.6174, 0.0474], ["Si", 0.6222, 0.3745, 0.0519], ["Si", 0.8654, 0.1189, 0.04], ["Si", 0.6272, 0.8635, 0.0405], ["Si", 0.8877, 0.6265, 0.0426], ["Si", 0.9453, 0.2831, 0.9965], ["Si", 0.2477, 0.0164, 0.0086], ["Si", 0.9867, 0.7705, 0.9906], ["Si", 0.2753, 0.4979, 0.9955], ["Si", 0.4814, 0.2922, 0.0005], ["Si", 0.7578, 0.9734, 0.9912], ["Si", 0.5391, 0.6915, 0.0003], ["Si", 0.7517, 0.49, 0.0071], ["O", 0.3078, 0.1452, 0.7692], ["Be", 0.7044, 0.4533, 0.8774], ["Hf", 0.4444, 0.8075, 0.8042], ["N", 0.2624, 0.5662, 0.7425], ["O", 0.743, 0.0687, 0.8409], ["N", 0.6503, 0.4872, 0.7489], ["Hf", 0.6303, 0.9305, 0.8842], ["Be", 0.6252, 0.6753, 0.8905], ["O", 0.011, 0.5952, 0.7792], ["O", 0.1548, 0.2995, 0.6886], ["O", 0.5142, 0.7006, 0.5622], ["O", 0.3218, 0.319, 0.6085], ["O", 0.0197, 0.9852, 0.8876], ["Hf", 0.9404, 0.7789, 0.7629], ["Hf", 0.8446, 0.5071, 0.7895], ["Be", 0.7754, 0.2168, 0.8473], ["Be", 0.1114, 0.1702, 0.6746], ["Hf", 0.3072, 0.9658, 0.6343], ["Hf", 0.9209, 0.3508, 0.8976], ["O", 0.3364, 0.5171, 0.6551], ["O", 0.0852, 0.0811, 0.793], ["N", 0.8234, 0.3738, 0.9728], ["O", 0.6455, 0.6198, 0.6545], ["O", 0.4319, 0.0799, 0.6657], ["Hf", 0.4516, 0.4471, 0.7402], ["Be", 0.8585, 0.7808, 0.9276], ["O", 0.0926, 0.5296, 0.6758], ["Hf", 0.4612, 0.1394, 0.732], ["Hf", 0.549, 0.2077, 0.6352], ["N", 0.6326, 0.8482, 0.6927], ["O", 0.0025, 0.8385, 0.8236], ["O", 0.1078, 0.839, 0.7351], ["O", 0.2268, 0.5973, 0.9569], ["O", 0.9263, 0.7576, 0.5563], ["Hf", 0.7206, 0.4738, 0.616], ["O", 0.7021, 0.067, 0.555], ["O", 0.7104, 0.339, 0.5616], ["Be", 0.7066, 0.2897, 0.9426], ["O", 0.9847, 0.1711, 0.6474], ["Hf", 0.934, 0.0234, 0.8244], ["O", 0.904, 0.5972, 0.6249], ["Hf", 0.8931, 0.9857, 0.5444], ["Hf", 0.004, 0.2762, 0.5201], ["N", 0.159, 0.0224, 0.6745], ["Hf", 0.1198, 0.8216, 0.8762], ["Hf", 0.1796, 0.4343, 0.6213], ["O", 0.3828, 0.3827, 0.4722], ["N", 0.1921, 0.247, 0.5087], ["Hf", 0.754, 0.0007, 0.7082], ["O", 0.2615, 0.8675, 0.8142], ["O", 0.3083, 0.7808, 0.4904], ["O", 0.987, 0.955, 0.5998], ["Hf", 0.2342, 0.5453, 0.8097], ["O", 0.2617, 0.8309, 0.5847], ["O", 0.8283, 0.336, 0.639], ["Hf", 0.573, 0.7868, 0.6309], ["Hf", 0.1024, 0.4252, 0.732], ["N", 0.2349, 0.0354, 0.9544], ["Hf", 0.476, 0.3777, 0.9085], ["Be", 0.007, 0.0295, 0.6443], ["Hf", 0.7472, 0.4383, 0.5085], ["O", 0.288, 0.8333, 0.9051], ["Be", 0.6135, 0.64, 0.5293], ["O", 0.9003, 0.1802, 0.5675], ["N", 0.739, 0.8518, 0.5984], ["Be", 0.4009, 0.1148, 0.8769], ["Be", 0.4178, 0.3973, 0.6455], ["O", 0.2598, 0.0856, 0.8656], ["N", 0.4561, 0.307, 0.6937], ["O", 0.8307, 0.1796, 0.7158], ["O", 0.7387, 0.7686, 0.9014], ["O", 0.4935, 0.9385, 0.5917], ["O", 0.9298, 0.2065, 0.8549], ["O", 0.0291, 0.3656, 0.5847], ["N", 0.8185, 0.2561, 0.4935], ["O", 0.5557, 0.3961, 0.6251], ["Be", 0.9895, 0.6261, 0.6678], ["O", 0.1293, 0.3801, 0.7982], ["Be", 0.5436, 0.0488, 0.5532], ["O", 0.998, 0.2247, 0.9484], ["O", 0.6236, 0.1306, 0.4637], ["N", 0.6977, 0.0206, 0.9431], ["O", 0.783, 0.6806, 0.7787], ["O", 0.5774, 0.5307, 0.4933], ["Be", 0.3422, 0.9592, 0.9213], ["O", 0.652, 0.5936, 0.987], ["O", 0.5046, 0.7143, 0.7487], ["O", 0.9235, 0.396, 0.7399], ["Be", 0.9379, 0.2675, 0.6105], ["N", 0.9509, 0.4679, 0.5028], ["O", 0.4834, 0.1698, 0.5738], ["N", 0.4746, 0.0199, 0.908], ["N", 0.8678, 0.9079, 0.4788], ["O", 0.2563, 0.0845, 0.5746], ["O", 0.3759, 0.6498, 0.8298], ["Hf", 0.2562, 0.6654, 0.6834], ["N", 0.361, 0.404, 0.7987], ["Be", 0.8261, 0.2061, 0.6646], ["O", 0.5392, 0.2803, 0.7746], ["N", 0.428, 0.2498, 0.8598], ["Hf", 0.6774, 0.6689, 0.7217], ["Be", 0.1777, 0.1062, 0.5307], ["Hf", 0.1229, 0.1213, 0.9109], ["Be", 0.6589, 0.3502, 0.77], ["Be", 0.1668, 0.7331, 0.6015], ["O", 0.7765, 0.304, 0.794], ["O", 0.5882, 0.9183, 0.8158], ["Be", 0.7635, 0.2078, 0.5465], ["N", 0.7313, 0.3086, 0.8901], ["O", 0.1639, 0.6454, 0.8706], ["N", 0.0408, 0.0584, 0.5075], ["N", 0.5662, 0.2468, 0.9552], ["O", 0.3128, 0.4723, 0.8903], ["Hf", 0.9031, 0.8026, 0.6303], ["O", 0.4023, 0.9335, 0.7457], ["Be", 0.8519, 0.2766, 0.7495], ["O", 0.8833, 0.7001, 0.6985], ["N", 0.3872, 0.8011, 0.6665], ["N", 0.0981, 0.7591, 0.6509], ["Hf", 0.9804, 0.5797, 0.5617], ["Be", 0.5708, 0.1002, 0.9402], ["Hf", 0.3693, 0.6606, 0.9004], ["O", 0.6245, 0.0676, 0.7501], ["Be", 0.7053, 0.0048, 0.6043], ["N", 0.7467, 0.5777, 0.557], ["Hf", 0.2501, 0.2487, 0.8233], ["N", 0.3814, 0.3939, 0.9745], ["N", 0.7059, 0.1043, 0.6464], ["O", 0.698, 0.7531, 0.5067], ["N", 0.0094, 0.7352, 0.9341], ["Be", 0.7755, 0.7389, 0.5542], ["O", 0.8623, 0.8605, 0.976], ["O", 0.122, 0.6286, 0.471], ["Be", 0.3418, 0.2028, 0.5776], ["O", 0.1544, 0.2904, 0.8831], ["Be", 0.4683, 0.3188, 0.8166], ["O", 0.8379, 0.4936, 0.8559], ["Be", 0.0994, 0.6084, 0.9246], ["Be", 0.6895, 0.0023, 0.7938], ["Hf", 0.2146, 0.974, 0.7633], ["O", 0.5225, 0.7692, 0.8721], ["Be", 0.1822, 0.4187, 0.9019], ["O", 0.4851, 0.9827, 0.5075], ["Be", 0.0858, 0.8854, 0.6853], ["Hf", 0.4026, 0.8318, 0.5424], ["N", 0.8331, 0.9425, 0.7706], ["N", 0.5806, 0.5291, 0.8909], ["Be", 0.4761, 0.8364, 0.7121], ["N", 0.1529, 0.59, 0.5848], ["O", 0.9271, 0.9376, 0.6784], ["O", 0.0561, 0.4739, 0.9164], ["O", 0.4706, 0.7158, 0.9537]]}, "definitions": "The barrier for holes is the channel's valence edge less the insulator's, and that for electrons is the insulator's conduction edge less the channel's. By our own rule, the glass's valence edge passes over one filled level for every 20 anions, which in oxides usually puts it 0.2 to 0.7 eV under the highest, and with nitrogen can put it further. Its conduction edge passes over up to as many empty levels that are spread over fewer than ten atoms.", "run_times": ["r²SCAN and HSE06 on the channel's crystal in our DFT code (8 atoms): 26 s on 16 vCPUs (Intel Xeon).", "melt, quench and vibrations of the glass with PET-MAD, 6 runs (120 atoms): 2,384 to 2,789 s each on 4 vCPUs (AMD EPYC).", "r²SCAN relaxation of the glass in our DFT code, 6 runs (120 atoms): 161 to 2,088 s each on 16 vCPUs (AMD EPYC, Intel Xeon).", "levels of the glass in our DFT code, once with HSE06 and twice with dielectric-dependent PBE0, 6 runs (120 atoms): 482 to 999 s each on 16 vCPUs (AMD EPYC, Intel Xeon).", "melt and quench of the insulator on the channel with PET-MAD, 10 runs (240 atoms): 552 to 3,649 s each on 16 vCPUs (AMD EPYC, Intel Xeon).", "r²SCAN relaxation of the stack in our DFT code, 10 runs (240 atoms): 148 to 358 s each on 16 vCPUs (AMD EPYC, Intel Xeon)."]}